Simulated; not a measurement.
{"series": "N on As in GaAs", "what_changes": "the dopant's concentration, and with it the shape of its ordered array", "about": "These values are gathered from the members' own records, and the series may have further members that aren't given here. A pair of members is compared in the methods that have both. The methods disagree on it if two put it in opposite orders, each by more than any stated margin, and it's otherwise too close to tell if one is within that margin. Signs are counted likewise. A percentage is null where the mean size is within the margin. Agreement between methods doesn't show that they're right.", "quantities": [{"quantity": "free electrons for each dopant, with holes negative", "methods_and_checks": ["Plane-wave PAW calculations in VASP 6.6.1 (our patched build) of ordered supercells with the undoped lattice, on r²SCAN's structures (with rVV10 in a layered host), with no spin–orbit coupling. Our own script unfolds their bands onto the host's."], "members": [{"member": "1.56% of the As sites (3.4×10²⁰ cm⁻³)", "note": "In TASK and LAK a band edge isn't well defined.", "r²SCAN": 0.0, "TASK": 0.0, "LAK": 0.0}, {"member": "3.12% of the As sites (6.9×10²⁰ cm⁻³)", "note": "In LAK a band edge isn't well defined.", "HSE06": 0.0, "r²SCAN": 0.0, "TASK": 0.0, "LAK": 0.0}, {"member": "6.25% of the As sites (1.4×10²¹ cm⁻³)", "HSE06": 0.0, "r²SCAN": 0.0, "TASK": 0.0, "LAK": 0.0}], "agreement": {"margin": 0.15, "all methods": {"on_each_member's_sign": {"agree": 0, "disagree": 0, "too_close_to_tell": 3}, "on_each_pair's_order": {"agree": 0, "disagree": 0, "too_close_to_tell": 3}}, "TASK against r²SCAN": {"on_each_member's_sign": {"agree": 0, "disagree": 0, "too_close_to_tell": 3}, "on_each_pair's_order": {"agree": 0, "disagree": 0, "too_close_to_tell": 3}, "mean_difference": 0.0, "mean_absolute_difference_as_percent_of_the_mean_size": null, "mean_absolute_difference_in_changes_between_members_as_percent_of_their_mean_size": null}, "LAK against r²SCAN": {"on_each_member's_sign": {"agree": 0, "disagree": 0, "too_close_to_tell": 3}, "on_each_pair's_order": {"agree": 0, "disagree": 0, "too_close_to_tell": 3}, "mean_difference": 0.0, "mean_absolute_difference_as_percent_of_the_mean_size": null, "mean_absolute_difference_in_changes_between_members_as_percent_of_their_mean_size": null}, "HSE06 against r²SCAN": {"on_each_member's_sign": {"agree": 0, "disagree": 0, "too_close_to_tell": 2}, "on_each_pair's_order": {"agree": 0, "disagree": 0, "too_close_to_tell": 1}, "mean_difference": 0.0, "mean_absolute_difference_as_percent_of_the_mean_size": null, "mean_absolute_difference_in_changes_between_members_as_percent_of_their_mean_size": null}}}, {"quantity": "the gap between the cell's own filled and empty bands, at the undoped lattice, in eV", "methods_and_checks": ["Plane-wave PAW calculations in VASP 6.6.1 (our patched build) of ordered supercells with the undoped lattice, on r²SCAN's structures (with rVV10 in a layered host), with no spin–orbit coupling. Our own script unfolds their bands onto the host's. It's over the k-points that were run, and counts the dopant's own bands. It's negative where they overlap, and isn't given where the carriers are clearly free or a band is partly filled. "], "members": [{"member": "1.56% of the As sites (3.4×10²⁰ cm⁻³)", "note": "In TASK and LAK a band edge isn't well defined.", "r²SCAN": 0.519, "TASK": 1.024, "LAK": 0.893}, {"member": "3.12% of the As sites (6.9×10²⁰ cm⁻³)", "note": "In LAK a band edge isn't well defined.", "HSE06": 0.769, "r²SCAN": 0.397, "TASK": 0.918, "LAK": 0.779}, {"member": "6.25% of the As sites (1.4×10²¹ cm⁻³)", "HSE06": 0.626, "r²SCAN": 0.263, "TASK": 0.792, "LAK": 0.659}], "agreement": {"margin": 0.01, "all methods": {"on_each_member's_sign": {"agree": 3, "disagree": 0}, "on_each_pair's_order": {"agree": 3, "disagree": 0}}, "TASK against r²SCAN": {"on_each_member's_sign": {"agree": 3, "disagree": 0}, "on_each_pair's_order": {"agree": 3, "disagree": 0}, "mean_difference": 0.518, "mean_absolute_difference_as_percent_of_the_mean_size": 131.9, "mean_absolute_difference_in_changes_between_members_as_percent_of_their_mean_size": 9.4}, "LAK against r²SCAN": {"on_each_member's_sign": {"agree": 3, "disagree": 0}, "on_each_pair's_order": {"agree": 3, "disagree": 0}, "mean_difference": 0.384, "mean_absolute_difference_as_percent_of_the_mean_size": 97.7, "mean_absolute_difference_in_changes_between_members_as_percent_of_their_mean_size": 8.6}, "HSE06 against r²SCAN": {"on_each_member's_sign": {"agree": 2, "disagree": 0}, "on_each_pair's_order": {"agree": 1, "disagree": 0}, "mean_difference": 0.367, "mean_absolute_difference_as_percent_of_the_mean_size": 111.4, "mean_absolute_difference_in_changes_between_members_as_percent_of_their_mean_size": 6.7}}}, {"quantity": "the change in the gap between the host's band edges, at the undoped lattice, in eV", "methods_and_checks": ["Plane-wave PAW calculations in VASP 6.6.1 (our patched build) of ordered supercells with the undoped lattice, on r²SCAN's structures (with rVV10 in a layered host), with no spin–orbit coupling. Our own script unfolds their bands onto the host's. None of these functionals has the carriers' dynamical screening, which narrows a real doped crystal's gap, and only the hybrid has part of their exchange. The gap's narrowing by carriers missed our check: for Si in β-Ga₂O₃ and Zn in GaAs, HSE06 gave only about 12% of that inferred from measurements, and the meta-GGAs about 5%. For 11 isovalent dopants in tetrahedral hosts and In₂O₃, HSE06's change of gap, with the lattice free, always had the measured sign, and a median error of 0.02 eV, or 18% (15 to 34% in the meta-GGAs). It missed our check on the differences between one host's dopants. The array's shape matters. For 147 dopants in two shapes of cell, scaled to one concentration, r²SCAN's change of gap differed by a median of 0.012 eV (28% of it), and for one in ten by over 0.04 eV, or more than its own size. The edges are the host's own, at Γ and at Γ, and each is the mean of any states that the dopant splits, at one k-point of the cell. Its own states, a split-off one or another valley may lie further into the gap."], "members": [{"member": "1.56% of the As sites (3.4×10²⁰ cm⁻³)", "note": "In TASK and LAK a band edge isn't well defined.", "r²SCAN": -0.406}, {"member": "3.12% of the As sites (6.9×10²⁰ cm⁻³)", "note": "In LAK a band edge isn't well defined.", "HSE06": -0.535, "r²SCAN": -0.529, "TASK": -0.631}, {"member": "6.25% of the As sites (1.4×10²¹ cm⁻³)", "HSE06": -0.674, "r²SCAN": -0.661, "TASK": -0.745, "LAK": -0.745}], "agreement": {"margin": 0.01, "all methods": {"on_each_member's_sign": {"agree": 2, "disagree": 0}, "on_each_pair's_order": {"agree": 1, "disagree": 0}}, "HSE06 against r²SCAN": {"on_each_member's_sign": {"agree": 2, "disagree": 0}, "on_each_pair's_order": {"agree": 1, "disagree": 0}, "mean_difference": -0.0095, "mean_absolute_difference_as_percent_of_the_mean_size": 1.6, "mean_absolute_difference_in_changes_between_members_as_percent_of_their_mean_size": 5.3}, "TASK against r²SCAN": {"on_each_member's_sign": {"agree": 2, "disagree": 0}, "on_each_pair's_order": {"agree": 1, "disagree": 0}, "mean_difference": -0.093, "mean_absolute_difference_as_percent_of_the_mean_size": 15.6, "mean_absolute_difference_in_changes_between_members_as_percent_of_their_mean_size": 13.6}}}, {"quantity": "the change in the gap once the lattice is free, in eV", "methods_and_checks": ["Plane-wave PAW calculations in VASP 6.6.1 (our patched build) of ordered supercells with the undoped lattice, on r²SCAN's structures (with rVV10 in a layered host), with no spin–orbit coupling. Our own script unfolds their bands onto the host's. None of these functionals has the carriers' dynamical screening, which narrows a real doped crystal's gap, and only the hybrid has part of their exchange. The gap's narrowing by carriers missed our check: for Si in β-Ga₂O₃ and Zn in GaAs, HSE06 gave only about 12% of that inferred from measurements, and the meta-GGAs about 5%. For 11 isovalent dopants in tetrahedral hosts and In₂O₃, HSE06's change of gap, with the lattice free, always had the measured sign, and a median error of 0.02 eV, or 18% (15 to 34% in the meta-GGAs). It missed our check on the differences between one host's dopants. The array's shape matters. For 147 dopants in two shapes of cell, scaled to one concentration, r²SCAN's change of gap differed by a median of 0.012 eV (28% of it), and for one in ten by over 0.04 eV, or more than its own size. The edges are the host's own, at Γ and at Γ, and each is the mean of any states that the dopant splits, at one k-point of the cell. Its own states, a split-off one or another valley may lie further into the gap. To that is added the undoped host's change of gap, in r²SCAN, under the strain that would free the doped cell."], "members": [{"member": "1.56% of the As sites (3.4×10²⁰ cm⁻³)", "note": "In TASK and LAK a band edge isn't well defined.", "r²SCAN": -0.328}, {"member": "3.12% of the As sites (6.9×10²⁰ cm⁻³)", "note": "In LAK a band edge isn't well defined.", "HSE06": -0.38, "r²SCAN": -0.374, "TASK": -0.476}, {"member": "6.25% of the As sites (1.4×10²¹ cm⁻³)", "HSE06": -0.366, "r²SCAN": -0.353, "TASK": -0.437, "LAK": -0.437}], "agreement": {"margin": 0.01, "all methods": {"on_each_member's_sign": {"agree": 2, "disagree": 0}, "on_each_pair's_order": {"agree": 1, "disagree": 0}}, "HSE06 against r²SCAN": {"on_each_member's_sign": {"agree": 2, "disagree": 0}, "on_each_pair's_order": {"agree": 1, "disagree": 0}, "mean_difference": -0.0095, "mean_absolute_difference_as_percent_of_the_mean_size": 2.6, "mean_absolute_difference_in_changes_between_members_as_percent_of_their_mean_size": 33.3}, "TASK against r²SCAN": {"on_each_member's_sign": {"agree": 2, "disagree": 0}, "on_each_pair's_order": {"agree": 1, "disagree": 0}, "mean_difference": -0.093, "mean_absolute_difference_as_percent_of_the_mean_size": 25.6, "mean_absolute_difference_in_changes_between_members_as_percent_of_their_mean_size": 85.7}}}, {"quantity": "the lattice's mean linear strain over the dopants' density, in Å³", "methods_and_checks": ["r²SCAN in VASP 6.6.1 (our patched build): the stress of an ordered supercell, relaxed at the undoped lattice, over the host's stiffness. Against measured lattices, for 17 dopants in Si, Ge, diamond, GaAs, GaSb and two oxides, the median error in the strain over the dopants' density was 0.25 Å³, or 9%, with every sign right, which passed our check. In those oxides, Nb's in SrTiO₃ was 1% too large, and Sn's in In₂O₃ 37% too small. It has no layered host."], "members": [{"member": "1.56% of the As sites (3.4×10²⁰ cm⁻³)", "note": "In TASK and LAK a band edge isn't well defined.", "r²SCAN": -9.47}, {"member": "3.12% of the As sites (6.9×10²⁰ cm⁻³)", "note": "In LAK a band edge isn't well defined.", "r²SCAN": -9.43}, {"member": "6.25% of the As sites (1.4×10²¹ cm⁻³)", "r²SCAN": -9.35}]}]}